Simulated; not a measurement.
{"formula": "La3AlS6", "space_group": "Cmc2_1", "property": "infrared spectrum", "method": {"name": "r²SCAN+rVV10, from the harmonic vibrations at Γ and the Born charges, with the response to a field in r²SCAN", "program": "dft", "known_error": "In our tests of r²SCAN on 200 measured infrared and Raman lines of 41 crystals, half of the frequencies were within 1.6% and nine in ten within 7%, soft ones worst, but no intensity was compared with a measurement."}, "notes": ["By symmetry, the optical modes are 13A2, seen in Raman spectra alone; and 16A1 + 12B1 + 16B2, seen in both Raman and infrared spectra.", "Only a few kinds of bond are examined in naming a mode's motion, so it may also stretch others.", "The lines are at their harmonic, transverse frequencies. Stability away from Γ wasn't calculated. Intensities are areas, averaged over directions and for a mole of the formula as it's written. A relative one has the largest as 100, and is null where symmetry forbids the line. Brackets give the direction of the field that is absorbed. Only the main shares of the kinetic energy are given.", "The remaining notes are on the crystal's structure and ground state.", "The gap in r²SCAN+rVV10 is typically 20 to 30% too narrow, by our tests."], "caution": "Some of these results are doubtful; see the notes after them.", "structure": {"cell": {"a": 11.137, "b": 13.865, "c": 6.699}, "sites": [["La", "4a", 0, 0.1043, 0], ["La", "8b", 0.1857, 0.3983, 0.07], ["Al", "4a", 0, 0.3037, 0.6166], ["S", "4a", 0, 0.2841, 0.2827], ["S", "4a", 0, 0.4567, 0.744], ["S", "8b", 0.1596, 0.2391, 0.7747], ["S", "8b", 0.1606, 0.0219, 0.2862]], "relaxed_in": "r²SCAN+rVV10", "starting_structure": "a calculated one from the Open Quantum Materials Database"}, "values": {"infrared_active_lines": 44, "strongest_line_cm-1": 215, "its_intensity_km_per_mol": 596, "total_intensity_km_per_mol": 5106, "highest_polar_longitudinal_frequency_cm-1": 467, "lines": [{"frequency_cm-1": 65, "symmetry": "A2", "relative_intensity": null, "raman_active": true, "kinetic_energy": "La 78%, S 18%"}, {"frequency_cm-1": 68, "symmetry": "B1 (∥ a)", "relative_intensity": 0, "raman_active": true, "kinetic_energy": "La 86%"}, {"frequency_cm-1": 69, "symmetry": "A1 (∥ c)", "relative_intensity": 0, "raman_active": true, "kinetic_energy": "La 80%, S 20%"}, {"frequency_cm-1": 79, "symmetry": "B2 (∥ b)", "relative_intensity": 1, "raman_active": true, "kinetic_energy": "La 86%"}, {"frequency_cm-1": 79, "symmetry": "A2", "relative_intensity": null, "raman_active": true, "kinetic_energy": "La 87%"}, {"frequency_cm-1": 81, "symmetry": "B1 (∥ a)", "relative_intensity": 0, "raman_active": true, "kinetic_energy": "La 87%"}, {"frequency_cm-1": 87, "symmetry": "A1 (∥ c)", "relative_intensity": 0, "raman_active": true, "kinetic_energy": "La 83%, S 16%"}, {"frequency_cm-1": 96, "symmetry": "B2 (∥ b)", "relative_intensity": 0, "raman_active": true, "kinetic_energy": "La 92%"}, {"frequency_cm-1": 98, "symmetry": "A2", "relative_intensity": null, "raman_active": true, "kinetic_energy": "La 80%"}, {"frequency_cm-1": 101, "symmetry": "A2", "relative_intensity": null, "raman_active": true, "kinetic_energy": "La 89%"}, {"frequency_cm-1": 108, "symmetry": "A1 (∥ c)", "relative_intensity": 0, "raman_active": true, "kinetic_energy": "La 74%"}, {"frequency_cm-1": 117, "symmetry": "B2 (∥ b)", "relative_intensity": 0, "raman_active": true, "kinetic_energy": "La 69%, S 23%"}, {"frequency_cm-1": 125, "symmetry": "B1 (∥ a)", "relative_intensity": 31, "raman_active": true, "kinetic_energy": "S 47%, La 36%, Al 17%"}, {"frequency_cm-1": 126, "symmetry": "B2 (∥ b)", "relative_intensity": 4, "raman_active": true, "kinetic_energy": "La 64%, S 30%"}, {"frequency_cm-1": 130, "symmetry": "A1 (∥ c)", "relative_intensity": 27, "raman_active": true, "kinetic_energy": "S 70%, La 20%", "motion": "shifts AlS₄ groups"}, {"frequency_cm-1": 138, "symmetry": "A2", "relative_intensity": null, "raman_active": true, "kinetic_energy": "S 58%, La 22%, Al 20%", "motion": "shifts AlS₄ groups"}, {"frequency_cm-1": 145, "symmetry": "A1 (∥ c)", "relative_intensity": 0, "raman_active": true, "kinetic_energy": "La 61%, S 34%"}, {"frequency_cm-1": 151, "symmetry": "B2 (∥ b)", "relative_intensity": 48, "raman_active": true, "kinetic_energy": "S 53%, La 26%, Al 21%"}, {"frequency_cm-1": 155, "symmetry": "B1 (∥ a)", "relative_intensity": 10, "raman_active": true, "kinetic_energy": "La 58%, S 39%"}, {"frequency_cm-1": 162, "symmetry": "A2", "relative_intensity": null, "raman_active": true, "kinetic_energy": "S 91%", "motion": "turns AlS₄ groups"}, {"frequency_cm-1": 164, "symmetry": "A1 (∥ c)", "relative_intensity": 3, "raman_active": true, "kinetic_energy": "S 62%, La 32%"}, {"frequency_cm-1": 169, "symmetry": "B1 (∥ a)", "relative_intensity": 18, "raman_active": true, "kinetic_energy": "S 86%", "motion": "stretches La–S"}, {"frequency_cm-1": 177, "symmetry": "B2 (∥ b)", "relative_intensity": 1, "raman_active": true, "kinetic_energy": "La 53%, S 42%"}, {"frequency_cm-1": 178, "symmetry": "A1 (∥ c)", "relative_intensity": 0, "raman_active": true, "kinetic_energy": "S 73%, La 19%", "motion": "stretches La–S"}, {"frequency_cm-1": 179, "symmetry": "A2", "relative_intensity": null, "raman_active": true, "kinetic_energy": "S 93%", "motion": "turns AlS₄ groups"}, {"frequency_cm-1": 185, "symmetry": "B1 (∥ a)", "relative_intensity": 0, "raman_active": true, "kinetic_energy": "S 84%, La 16%", "motion": "stretches La–S"}, {"frequency_cm-1": 190, "symmetry": "A1 (∥ c)", "relative_intensity": 29, "raman_active": true, "kinetic_energy": "S 77%, La 18%", "motion": "stretches La–S"}, {"frequency_cm-1": 190, "symmetry": "B1 (∥ a)", "relative_intensity": 0, "raman_active": true, "kinetic_energy": "S 97%", "motion": "stretches La–S"}, {"frequency_cm-1": 198, "symmetry": "B2 (∥ b)", "relative_intensity": 46, "raman_active": true, "kinetic_energy": "S 86%", "motion": "stretches La–S"}, {"frequency_cm-1": 202, "symmetry": "B1 (∥ a)", "relative_intensity": 25, "raman_active": true, "kinetic_energy": "S 83%, La 17%", "motion": "stretches La–S"}, {"frequency_cm-1": 202, "symmetry": "A2", "relative_intensity": null, "raman_active": true, "kinetic_energy": "S 84%, La 16%", "motion": "stretches La–S"}, {"frequency_cm-1": 203, "symmetry": "A1 (∥ c)", "relative_intensity": 10, "raman_active": true, "kinetic_energy": "S 81%, La 18%", "motion": "stretches La–S"}, {"frequency_cm-1": 204, "symmetry": "B2 (∥ b)", "relative_intensity": 3, "raman_active": true, "kinetic_energy": "S 88%", "motion": "stretches La–S"}, {"frequency_cm-1": 210, "symmetry": "B1 (∥ a)", "relative_intensity": 56, "raman_active": true, "kinetic_energy": "S 91%", "motion": "bends AlS₄ groups"}, {"frequency_cm-1": 212, "symmetry": "A2", "relative_intensity": null, "raman_active": true, "kinetic_energy": "S 97%", "motion": "stretches La–S"}, {"frequency_cm-1": 215, "symmetry": "A1 (∥ c)", "relative_intensity": 100, "raman_active": true, "kinetic_energy": "S 84%", "motion": "stretches La–S"}, {"frequency_cm-1": 219, "symmetry": "B2 (∥ b)", "relative_intensity": 69, "raman_active": true, "kinetic_energy": "S 83%", "motion": "bends AlS₄ groups"}, {"frequency_cm-1": 220, "symmetry": "A2", "relative_intensity": null, "raman_active": true, "kinetic_energy": "S 94%", "motion": "stretches La–S"}, {"frequency_cm-1": 225, "symmetry": "A1 (∥ c)", "relative_intensity": 0, "raman_active": true, "kinetic_energy": "S 88%", "motion": "bends AlS₄ groups"}, {"frequency_cm-1": 237, "symmetry": "B2 (∥ b)", "relative_intensity": 4, "raman_active": true, "kinetic_energy": "S 94%", "motion": "stretches La–S"}, {"frequency_cm-1": 241, "symmetry": "B1 (∥ a)", "relative_intensity": 59, "raman_active": true, "kinetic_energy": "S 87%", "motion": "stretches La–S"}, {"frequency_cm-1": 244, "symmetry": "A2", "relative_intensity": null, "raman_active": true, "kinetic_energy": "S 90%", "motion": "bends AlS₄ groups"}, {"frequency_cm-1": 251, "symmetry": "B2 (∥ b)", "relative_intensity": 6, "raman_active": true, "kinetic_energy": "S 91%"}, {"frequency_cm-1": 261, "symmetry": "A1 (∥ c)", "relative_intensity": 24, "raman_active": true, "kinetic_energy": "S 86%", "motion": "bends AlS₄ groups"}, {"frequency_cm-1": 279, "symmetry": "B2 (∥ b)", "relative_intensity": 4, "raman_active": true, "kinetic_energy": "S 92%", "motion": "bends AlS₄ groups"}, {"frequency_cm-1": 285, "symmetry": "B1 (∥ a)", "relative_intensity": 10, "raman_active": true, "kinetic_energy": "S 91%", "motion": "stretches La–S"}, {"frequency_cm-1": 303, "symmetry": "A1 (∥ c)", "relative_intensity": 13, "raman_active": true, "kinetic_energy": "S 93%", "motion": "stretches La–S"}, {"frequency_cm-1": 308, "symmetry": "A2", "relative_intensity": null, "raman_active": true, "kinetic_energy": "S 96%", "motion": "stretches La–S"}, {"frequency_cm-1": 320, "symmetry": "B2 (∥ b)", "relative_intensity": 0, "raman_active": true, "kinetic_energy": "S 96%", "motion": "stretches La–S"}, {"frequency_cm-1": 342, "symmetry": "A1 (∥ c)", "relative_intensity": 17, "raman_active": true, "kinetic_energy": "S 97%", "motion": "stretches Al–S symmetrically"}, {"frequency_cm-1": 343, "symmetry": "B2 (∥ b)", "relative_intensity": 0, "raman_active": true, "kinetic_energy": "S 96%", "motion": "stretches Al–S symmetrically"}, {"frequency_cm-1": 398, "symmetry": "B2 (∥ b)", "relative_intensity": 75, "raman_active": true, "kinetic_energy": "Al 58%, S 41%", "motion": "stretches Al–S antisymmetrically"}, {"frequency_cm-1": 411, "symmetry": "A1 (∥ c)", "relative_intensity": 0, "raman_active": true, "kinetic_energy": "Al 60%, S 39%", "motion": "stretches Al–S antisymmetrically"}, {"frequency_cm-1": 418, "symmetry": "B1 (∥ a)", "relative_intensity": 70, "raman_active": true, "kinetic_energy": "Al 59%, S 41%", "motion": "stretches Al–S antisymmetrically"}, {"frequency_cm-1": 432, "symmetry": "A2", "relative_intensity": null, "raman_active": true, "kinetic_energy": "Al 60%, S 40%", "motion": "stretches Al–S antisymmetrically"}, {"frequency_cm-1": 438, "symmetry": "A1 (∥ c)", "relative_intensity": 90, "raman_active": true, "kinetic_energy": "Al 65%, S 35%", "motion": "stretches Al–S antisymmetrically"}, {"frequency_cm-1": 448, "symmetry": "B2 (∥ b)", "relative_intensity": 0, "raman_active": true, "kinetic_energy": "Al 65%, S 34%", "motion": "stretches Al–S antisymmetrically"}]}, "ground_state": {"method": "r²SCAN+rVV10", "program": "dft", "energy_above_hull_meV_per_atom": 18, "magnetic_order": "none"}, "notes_on_the_results": {"notes": ["The second strongest line, at 438 cm⁻¹, is 90% as strong as the strongest, so a small error could make them change places.", "The Born charges, as means over directions and each element's atoms, are 4.02 for La, 2.56 for Al and −2.43 for S. A line's dipole needn't follow from the mean Born charges, since their principal values run from −3.18 to −1.94 for S."]}, "run_times": {"this_property": ["r²SCAN+rVV10 finite-difference Γ-point phonons with their ground state (20 atoms, 32 k-points): 3.1 min on 16 vCPUs (AMD EPYC).", "r²SCAN DFPT permittivity and Born charges with their ground state (20 atoms, 32 k-points, further k-points of its own for the field's response): 90 s on 4 vCPUs (Intel Xeon 6975P-C).", "Together these used 56 vCPU-minutes."]}}